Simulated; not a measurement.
{"formula": "Hf5GaSb3", "space_group": "P6_3/mcm", "property": "Raman spectrum", "method": {"name": "harmonic modes at Γ, from force constants by perturbation theory in r²SCAN", "program": "The DFT code, with our own scripts for the modes and their symmetries", "known_error": "In our tests on 8 metals, half of 23 measured Raman lines were met within 2.1%, but three were 13 to 15% off."}, "notes": ["Only a few kinds of bond are examined in naming a mode's motion, so it may also stretch others.", "The lines' areas aren't calculated.", "The k-points can move a metal's low modes far: in our tests a denser mesh raised one by half in one metal, and made a large imaginary one real in another.", "The values leave out spin–orbit coupling."], "caution": "Some of these results are doubtful; see the notes after them.", "values": {"lines_allowed_by_symmetry": 10, "strongest_line_cm-1": null, "strongest_line_percent_of_area": null, "strongest_line_efficiency_1e-9_per_cm_per_sr": null, "total_efficiency_1e-9_per_cm_per_sr": null, "lines": [{"frequency_cm-1": 73, "symmetry": "E2g", "kinetic_energy_and_motion": "Hf 77%, Sb 23%"}, {"frequency_cm-1": 94, "symmetry": "E1g", "kinetic_energy_and_motion": "Hf 69%, Sb 31%"}, {"frequency_cm-1": 106, "symmetry": "E2g", "kinetic_energy_and_motion": "Hf 93%"}, {"frequency_cm-1": 117, "symmetry": "A1g", "kinetic_energy_and_motion": "Hf 66%, Sb 34%"}, {"frequency_cm-1": 118, "symmetry": "E1g", "kinetic_energy_and_motion": "Hf 96%"}, {"frequency_cm-1": 133, "symmetry": "E2g", "kinetic_energy_and_motion": "Hf 95%"}, {"frequency_cm-1": 157, "symmetry": "E2g", "kinetic_energy_and_motion": "Sb 93%; stretches Hf–Sb"}, {"frequency_cm-1": 165, "symmetry": "E1g", "kinetic_energy_and_motion": "Sb 65%, Hf 35%; stretches Hf–Sb"}, {"frequency_cm-1": 178, "symmetry": "E2g", "kinetic_energy_and_motion": "Sb 72%, Hf 28%; stretches Hf–Sb"}, {"frequency_cm-1": 181, "symmetry": "A1g", "kinetic_energy_and_motion": "Sb 66%, Hf 34%; stretches Hf–Sb"}], "optical_modes_by_where_symmetry_allows_them": {"Raman": "2A1g + 3E1g + 5E2g", "infrared": "3A2u + 5E1u", "neither Raman nor infrared": "3A2g + B1g + 4B1u + 2B2g + 2B2u + 4E2u"}}, "structure": {"cell": {"a": 8.583, "c": 5.76}, "sites": [["Hf", "4d", "1/3", "2/3", 0], ["Hf", "6g", 0.2682, 0, 0.25], ["Ga", "2b", 0, 0, 0], ["Sb", "6g", 0.6098, 0, 0.25]], "relaxed_in": "r²SCAN", "starting_structure": "a calculated one from the Materials Cloud three-dimensional crystals database, as copied in the data set Massive Atomic Diversity"}, "ground_state": {"method": "r²SCAN", "program": "dft", "energy_above_hull_meV_per_atom": 0, "magnetic_order": "none"}, "notes_on_the_results": {"notes": ["In r²SCAN the crystal has no gap, so any laser would be in resonance.", "A separate calculation of its harmonic spectrum, by frozen waves, found no imaginary mode at its own wavevectors.", "The remaining notes are on the crystal's structure and ground state.", "Spin–orbit coupling takes the ground state's density of states at the Fermi level from 0.35 to 0.28 per eV per atom."]}, "run_times": {"this_property": ["r²SCAN DFPT Γ-point phonons with their ground state (18 atoms, 324 k-points): 2.1 h on 16 vCPUs (Intel Xeon)."]}}